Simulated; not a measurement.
{"formula": "SrIr4Zn8", "space_group": "I4/mmm", "property": "Mössbauer parameters", "of": {"nucleus": "193Ir"}, "method": {"name": "r²SCAN", "program": "dft", "known_error": "These runs use's own PAW data, which differ from the ground state's."}, "notes": ["Spin–orbit coupling is left out, which can move the gradients at and beside Ir. In our tests it moved some heavy elements' by next to nothing, and Bi's in Bi₂Se₃ by over half."], "values": {"sites": {"Ir": {"isomer_shift_mm_per_s": -0.29, "quadrupole_splitting_mm_per_s": -5.02, "Vzz_1e21_V_per_m2": -32.3, "asymmetry": 0.21, "Vzz_axis": "along c (towards a neighbouring Ir)"}}}, "structure": {"cell": {"a": 8.624, "c": 5.571}, "sites": [["Sr", "2a", 0, 0, 0], ["Ir", "8f", 0.25, 0.25, 0.25], ["Zn", "8i", 0.3328, 0, 0], ["Zn", "8j", 0.2646, 0.5, 0]], "relaxed_in": "r²SCAN", "starting_structure": "a calculated one from the Alexandria database"}, "ground_state": {"method": "r²SCAN", "program": "dft", "energy_above_hull_meV_per_atom": 15, "magnetic_order": "none"}, "notes_on_the_results": {"notes": ["The parameters are for atoms at rest. Velocities are for the γ ray of 73 keV. The splitting has the sign of eQVzz, for the ground level's tabulated quadrupole moment Q of +751 mb (Stone, IAEA, INDC(NDS)-0833, 2021).", "By Löwdin's projections in the DFT code, Ir's d orbitals hold 8.50 electrons, and dxy + dx²−y² − (dxz + dyz)/2 − dz² is +0.12, with z along the axis of Vzz. These counts move charge from anions to cations, so they compare only between sites with like neighbours, and to about 0.03 electron. A positive imbalance makes Vzz more positive, but uneven p orbitals, which aren't counted, often outweigh it.", "The isomer shift is against Ir metal, from the density at the nucleus by a straight line that is fitted to the measured shifts of 7 sites. So few sites make the known error itself unsure, and five of them are complex ions, which we calculated in salts of our own choice."]}, "run_times": {"this_property": ["r²SCAN single point with electric field gradients (13 atoms, 1,215 k-points): 57 s on 4 vCPUs (Intel Xeon).", "r²SCAN single point with electric field gradients on a coarser k-mesh as a check (13 atoms, 384 k-points): 71 s on 4 vCPUs (Intel Xeon).", "r²SCAN single point (13 atoms, 384 k-points): 46 s on 4 vCPUs (Intel Xeon).", "Together these used 12 vCPU-minutes."]}}